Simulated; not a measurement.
{"formula": "CoW3(PO4)6", "space_group": "R3", "property": "refractive index and optical absorption", "method": {"name": "r²SCAN+U by independent particles, moved to HSE06's gap, without excitons, local fields, phonons or spin–orbit coupling", "program": "dft", "known_error": "We have no test on magnets, and in our tests on 54 other crystals with direct gaps over 1.2 eV, it missed the refractive index measured below the gap by 3% on average."}, "notes": ["Those differ slightly, which adds to the error of any difference between the runs, and can by itself fail a check.", "In a magnet one shift for all transitions is crude, and those within an ion's own shell, which colour many such crystals, are missing. If p, d or f levels of W form a band edge, spin–orbit coupling mixes them, which can brighten a weak or forbidden transition, though not one that parity forbids.", "Spin–orbit coupling, which is left out, may change the gap and this spectrum.", "The onsets share the error of HSE06's gap. In our tests on 44 magnetic insulators of 3d metals, HSE06 missed the measured gap, mostly an edge of absorption, by 0.7 eV on average, and was usually too wide.", "Coordinates of k are in the reciprocal axes of the conventional cell.", "The remaining notes are on the crystal's structure and ground state.", "The gap in r²SCAN+U may be too narrow, but a U on Mo or W can also open a gap in a crystal that is really a metal.", "The magnetic orders were compared without spin–orbit coupling, which is strong on W, and can change which is lowest.", "r²SCAN+U can choose the wrong magnetic order, or give one to a crystal that really has none."], "caution": "Some of these results are doubtful; see the notes after them.", "structure": {"cell": {"a": 8.602, "c": 21.789}, "sites": [["Co", "3a", 0, 0, -0.0013], ["W", "3a", 0, 0, 0.2176], ["W", "3a", 0, 0, 0.5011], ["W", "3a", 0, 0, 0.7162], ["P", "9b", 0.0051, 0.2841, 0.1071], ["P", "9b", -0.0012, 0.7149, 0.6104], ["O", "9b", -0.0176, 0.8142, 0.5526], ["O", "9b", 0.0504, 0.2098, 0.766], ["O", "9b", 0.0095, 0.8224, 0.2699], ["O", "9b", 0.069, 0.2233, 0.0545], ["O", "9b", 0.1483, 0.4696, 0.8348], ["O", "9b", 0.1464, 0.488, 0.12], ["O", "9b", 0.1769, 0.7199, 0.3331], ["O", "9b", 0.1805, 0.739, 0.6134]], "relaxed_in": "r²SCAN+U (U = 2.3 eV on Co and 3 eV on W)", "starting_structure": "a calculated one from the Materials Project"}, "values": {"refractive_index_at_long_wavelengths": 1.97, "electronic_permittivity": 3.89, "refractive_index_at_589_nm": 1.9, "refractive_index_at_589_nm_by_polarisation": {"across c": 1.92, "along c": 1.85}, "birefringence_at_long_wavelengths": 0.01, "birefringence_at_589_nm": 0.07, "abbe_number": null, "onset_of_direct_absorption_at_1_per_μm_eV": 1.32, "onset_above_band_gap_eV": 0.09, "onset_of_direct_absorption_at_10_per_μm_eV": 2.49, "direct_absorption_at_589_nm_per_μm": 1.3, "efficiency_of_an_ideal_solar_cell_0.5_μm_thick_by_direct_absorption_percent": 25.6}, "ground_state": {"method": "r²SCAN+U", "program": "dft", "energy_above_hull_meV_per_atom": 17, "magnetic_order": "ferrimagnetic", "kind_of_order_is_decided_in_this_method": false}, "notes_on_the_results": {"notes": ["Every transition is moved down by 0.02 eV, which makes the least direct gap 1.28 eV, as in HSE06. The band gap in HSE06 is 1.23 eV, and without phonons nothing is absorbed between the two.", "The transition across r²SCAN+U's least direct gap, at a point near k = (0, 0, 0.24), is weak: its Kane energy 2|p|²/m is 0.01 eV, as a mean over polarisations (0.02 across c and 0.00 along c). The first transition at that point whose mean Kane energy is 1 eV or more lies 2.62 eV higher.", "The polarisations' onsets lie close together: their spread, from where one reaches 1 per μm to where all do, is 0.02 eV.", "Up to 8 eV, the mean ε₂, smoothed, has peaks of 1.1 at 1.6 eV, 1.2 at 2.5 eV and 2.6 at 4.2 eV.", "Light of 589 nm lies above the direct gap, so the index there is the real part of a complex one, which we haven't tested and which can change fast with the wavelength. The mean index doesn't rise from 656 nm to 486, where it is 1.90 and 1.86, so it has no Abbe number.", "Sunlight (AM1.5G) offers 38.4 mA/cm² above the band gap of 1.23 eV, of which a film 500 nm thick on a mirror, with no reflection at its front, absorbs 29.9. With only the radiative loss of a perfect absorber with that gap, a film's efficiency would be 25.6%.", "HSE06 can hold up moments and open a false gap in a compound of a 4d or 5d metal that is really a metal, as many ruthenates and molybdates are.", "The remaining notes are on the crystal's structure and ground state.", "The magnetic order is undecided, since the lowest states are too close to rank with confidence.", "The gap depends on the order: in r²SCAN+U and on the same k-points, another state, with opposed spins and no net moment, has a gap that is 0.13 eV wider."]}, "run_times": {"this_property": ["HSE06 single point with band energies (34 atoms, 16 k-points, bands at 5 k-points, spin-polarised): 2.0 min on 16 vCPUs (Intel Xeon 6975P-C).", "PBEsol+U single point, 2 runs (34 atoms, 9 k-points, spin-polarised): 17 to 18 s each on 4 vCPUs.", "PBEsol+U search for the lowest filling of the orbitals (34 atoms, 9 k-points, spin-polarised, light settings): 2.9 min on 4 vCPUs (Intel Xeon 6975P-C).", "HSE06 single point with band energies (34 atoms, 16 k-points, bands at 5 k-points, spin-polarised): 4.0 min on 16 vCPUs (AMD EPYC).", "r²SCAN+U single point with independent-particle optics, 2 runs (34 atoms, 98 k-points, spin-polarised): 1.9 min (1 k-point for the optics, 64 empty bands) and 19 min (120 empty bands) on 16 vCPUs (AMD EPYC).", "Together these used 7.4 vCPU-hours."]}}